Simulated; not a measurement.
{"formula": "Cd2ZnTe2Se", "space_group": "Cmc2_1", "property": "point defect", "of": {"defect": "F on Se's site"}, "method": {"name": "r²SCAN+rVV10 supercell at one k-point, searched from several starting structures in PBEsol, corrected for its size, and set against HSE06's band edges", "program": "VASP 6.6.1, with our DFT code for the band edges and the permittivity, and pydefect 0.10.1 for the correction", "known_error": "Twenty donors' levels were 0.15 eV from measured ones on average, but the seven deeper than 0.1 eV were 0.4 off and the worst 1.4; formation energies were 0.5 eV off for Schottky and Frenkel pairs, nearly all in halides, and a like calculation of neutral oxygen vacancies was 0.8 eV off."}, "notes": ["Charges from +1 to −1 were calculated, in a supercell of 48 atoms whose images lie 10.4 Å apart. There, at one mean-value k-point, away from Γ, VASP relaxed nine defect structures with PBEsol, and then, with r²SCAN+rVV10, the best at each charge that the defect held. A relaxation stops, often at its first step in the second functional, once it is predicted to gain under 4 meV more in the first or 8 meV in the second, and that gain is counted. One that runs out of steps may have up to 50 meV left. The size correction (after Kumagai and Oba) uses a static permittivity of 10.0 to 10.5 by axis.", "F₂ is taken as no richer than at 1000 K and 1 bar, and all else is at 0 K.", "Only the nearest neighbours are listed, so longer bonds may be left out.", "The remaining notes are on the crystal's structure and ground state.", "The gap in r²SCAN+rVV10 is typically 20 to 30% too narrow, by our tests.", "With spin–orbit coupling a gap in r²SCAN+rVV10 is usually too narrow, so it needn't be nearer the real one than the gap without."], "values": {"host_band_gap_eV": 1.75, "stable_charges": [1, -1], "transition_levels": [{"charges": "+1/-1", "above_valence_band_eV": 1.2, "below_conduction_band_eV": 0.55}], "formation_energy_with_fermi_level_at_valence_band_top_eV": {"+1": 0.3, "0": 1.89, "-1": 2.7}, "formation_energy_with_fermi_level_in_mid_gap_eV": 1.18, "growth_for_these_energies": {"favours_the_defect": "most", "chemical_potentials_from_elements_at_0_K_eV": {"F": -3.91, "Se": -1.62}, "in_equilibrium_with": ["the phases into which the crystal would decompose, in its place", "elemental Cd", "solid CdTe from the Materials Project", "solid ZnSe from the Materials Project", "solid ZnF₂ from the Materials Project", "solid ZnTe from the Materials Project"]}, "capture_of_a_carrier": {"charge_before": 0, "captures": "electron", "zero_phonon_line_eV": 0.93, "relaxation_energy_eV": 1.3, "mean_phonon_energy_meV": null, "huang_rhys_factor": null, "classical_barrier_to_nonradiative_capture_eV": null, "emission_peak_if_radiative_eV": null, "emission_width_at_300_K_eV": null}}, "structure": {"cell": {"a": 13.283, "b": 7.594, "c": 7.158}, "sites": [["Cd", "8b", 0.1564, 0.1779, 0], ["Zn", "4a", 0, 0.3558, 0.4768], ["Te", "8b", 0.1562, 0.1794, 0.6063], ["Se", "4a", 0, 0.3562, 0.1321]], "relaxed_in": "r²SCAN+rVV10", "starting_structure": "a calculated one from the Alexandria database"}, "ground_state": {"method": "r²SCAN+rVV10", "program": "our DFT code", "energy_above_hull_meV_per_atom": 30, "magnetic_order": "none"}, "notes_on_the_results": {"notes": ["Aligned by the mean electrostatic potential, HSE06's valence-band top lies 0.24 eV below r²SCAN+rVV10's, and its conduction-band bottom 0.19 eV above r²SCAN+rVV10's, whose gap is 1.31 eV with the supercell's settings. These values leave out spin–orbit coupling, which narrows the ground state's gap by 0.20 eV. Unless it is said below, a deep level stays put while those edges move, so its depth changes by that edge's shift.", "The level (+1/−1) takes more than one electron at once (negative U), and there the charge 0 lies 0.39 eV higher.", "At a charge of +1, it has 1 Zn at 1.95 Å and 1 Cd at 2.25 Å, where Se had 2 Zn at 2.46 Å and 2 Cd at 2.65 Å (of which 1 Cd is now 3.48 Å away and 1 Zn is now 3.75 Å away), and lies 0.7 Å off the site. At a charge of −1, it has 2 Zn at 1.94 to 2.13 Å, where Se had 2 Zn at 2.46 Å and 2 Cd at 2.65 Å (of which 2 Cd are now 2.88 to 2.92 Å away), and lies 1.1 Å off the site, and 2 Cd atoms have moved 0.7 Å towards the defect's site.", "These energies put the crystal 30 meV per atom above its competing phases of other formulas, which is within the functional's error, so it is taken as level with them, which narrows the chemical potentials' range or fixes them.", "At a charge of 0 the defect can capture an electron from the conduction-band bottom, which frees 0.93 eV. The atoms then rearrange, by 11.9 amu^½ Å in mass-weighted distance, and give 1.30 eV to phonons, which is more than that, so it gives off no light. Of that relaxation, 0.05 eV is the correction for the cell's size, mostly for the ions' polarisation beyond it. The motion and its forces are only those within the cell. An atom moves by 1.5 Å or more, so that distance is too long if a like site lies nearer. By the forces that set off that motion, the phonons' mean energy is 6 meV, and so the Huang–Rhys factor is 204. The two states' parabolas cross 0.03 eV up, which is the classical barrier to capture without light. Any error in HSE06's gap passes into these energies. This capture is at the level (0/−1), 0.81 eV above the valence-band top and 0.93 eV below the conduction-band bottom. That isn't among the levels above, since the state at a charge of 0 misses being stable by 0.39 eV where it comes nearest. In that state, with one unpaired electron and 40% of the atoms' spin on two Cd, it has 1 Zn at 1.97 Å and 2 Cd at 2.33 to 2.42 Å, where Se had 2 Zn at 2.46 Å and 2 Cd at 2.65 Å (of which 1 Zn is now 3.71 Å away), and lies 0.7 Å off the site. One pair of parabolas doesn't describe so long a move, so the phonons' energy, the Huang–Rhys factor and the barrier can't be trusted. In our tests in GaN, this method's emission peaks were 0.15 to 0.9 eV too low."]}, "run_times": {"this_property": ["Our DFT code, r²SCAN single point, 2 runs (12 atoms): 11 s (36 k-points) and 20 s (120 k-points) on 4 vCPUs (AMD EPYC 9R45).", "Our DFT code, r²SCAN single point with band energies, 3 runs (12 atoms): from 31 s (64 k-points, bands at 4 k-points) to 43 s (36 k-points, bands at 51 k-points) on 4 vCPUs (Intel Xeon), summing to 1.9 min.", "Our DFT code, HSE06 single point (12 atoms, 48 k-points): 3.2 min on 16 vCPUs (AMD EPYC).", "Our DFT code, r²SCAN DFPT Γ-point phonons, permittivity and Born charges with their ground state (12 atoms, 72 k-points, 6×6×6 k-mesh for the density and further k-points of its own for the field's response): 3.8 min on 16 vCPUs (Intel Xeon).", "pydefect, finite-size charge corrections, 10 runs: 2 to 3 s each on 4 vCPUs, summing to 22 s.", "Its runs, timed or not, include those on the perfect crystal, and any on an element, but not those behind its hull of competing phases."]}}